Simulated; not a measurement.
{"formula": "K2InTe2", "space_group": "Cmc2_1", "property": "relaxed structure and formation energy", "method": {"name": "r²SCAN+rVV10", "program": "dft"}, "notes": ["The values with spin–orbit coupling rest on a further run, with no atom moved. All the others leave it out.", "The hull is built from a list of measured and predicted phases of these elements, in the same method. Most of those were relaxed by a learned potential and then loosely by DFT, which in a few left the potential's cell as it was.", "The states at the Fermi level are averaged over about 0.1 eV.", "A label such as K1 counts that element's sites, in the structure's order.", "The formation energy is relative to bcc K, fcc In and trigonal Te.", "Our list of phases has no other structure of this formula, so none was compared."], "values": {"formation_energy_eV_per_atom": -0.923, "energy_above_hull_meV_per_atom": 64, "cohesive_energy_eV_per_atom": 2.82, "band_gap_eV": 0.0, "states_at_fermi_level_per_eV_per_atom": 0.11, "unenhanced_sommerfeld_coefficient_mJ_per_K2_per_mol_of_atoms": 0.27, "density_g_per_cm3": 4.01, "volume_Å3_per_atom": 37.08, "magnetic_order": "none", "formation_energy_with_spin_orbit_eV_per_atom": -0.918, "band_gap_with_spin_orbit_eV": 0.0, "states_at_fermi_level_with_spin_orbit_per_eV_per_atom": 0.11, "dimensions_of_bonding": 3, "is_polar": true, "nearest_neighbours_Å": {"In–Te": 2.99, "K–Te": 3.37}, "neighbours": {"K1": "6 Te at 3.37 to 3.56 Å and 2 In at 3.65 Å [KTe₆ octahedron, angles 76 to 103°]", "K2": "6 Te (1 at 3.63, 4 at 3.73 and 1 at 3.97 Å), 1 In at 3.66 Å and 1 K at 3.81 Å [KTe₆ octahedron, angles 79 to 100°]", "In": "4 Te (2 at 2.99 and 2 at 3.02 Å) and 3 K (2 at 3.65 and 1 at 3.66 Å) [InTe₄, with angles of 92, 102, 109 and 134°]", "Te1": "2 In at 2.99 Å (134° apart) and 6 K at 3.37 to 3.97 Å", "Te2": "2 In at 3.02 Å (119° apart) and 6 K (2 at 3.51, 2 at 3.53 and 2 at 3.73 Å)"}, "shortest_distances_of_other_pairs_Å": {"K–K": 3.76}, "lowest_mixture_of_other_formulas": [{"formula": "K3InTe3", "space_group": "P2_1/c", "share_of_atoms": 0.7, "formation_energy_eV_per_atom": -1.053, "structure_is_by_analogy": true}, {"formula": "KInTe", "space_group": "Cmcm", "share_of_atoms": 0.3, "formation_energy_eV_per_atom": -0.832, "structure_is_from": "Alexandria"}], "energy_above_that_mixture_meV_per_atom": 64}, "structure": {"cell": {"a": 5.506, "b": 18.057, "c": 7.459}, "sites": [["K", "4a", 0, 0.014, 0], ["K", "4a", 0, 0.1999, 0.2428], ["In", "4a", 0, 0.3999, 0.1654], ["Te", "4a", 0, 0.1607, 0.7196], ["Te", "4a", 0, 0.4385, 0.7721]], "relaxed_in": "r²SCAN+rVV10", "before_relaxation": {"source": "a calculated one from the Alexandria database", "space_group": "Cmc2_1", "cell": {"a": 5.542, "b": 18.303, "c": 7.88}, "sites": [["K", "4a", 0, 0.0189, 0], ["K", "4a", 0, 0.2023, 0.2704], ["In", "4a", 0, 0.4017, 0.157], ["Te", "4a", 0, 0.1573, 0.7099], ["Te", "4a", 0, 0.4393, 0.7782]]}}, "notes_on_the_results": {"notes": ["DFT reaches this structure both by itself and after a learned potential has taken the relaxation's first steps. No distortion of lower symmetry was looked for, except any that an order of spins or orbitals brings, so the crystal may be unstable against one.", "Through its 4 Te, In shares corners with 4 In (In–Te–In 119 to 134°). That count leaves out K.", "No moments survive from a start with parallel spins."], "on_the_method": {"known_error": "On compounds with a large volume per atom in our tests, it missed measured formation enthalpies by 0.06 eV per atom and volumes by 1.7% on average. Its competing phases and elements may have used any of our builds. Put on one zero, their energies agreed within 0.13 meV per atom in nine of ten, but about one magnetic run in fifty ended in another state."}}, "run_times": {"relaxation_and_ground_state": ["The learned potential PET-MAD, first guess at the structure, which DFT may not use (10 atoms): 18 s on 4 vCPUs (AMD EPYC).", "r²SCAN+rVV10 single point, 3 runs (10 atoms): from 9 s (24 k-points, spin-polarised) to 9 s (120 k-points, light settings) on 4 vCPUs (AMD EPYC), summing to 27 s.", "r²SCAN+rVV10 single point (10 atoms, 120 k-points, spin-polarised, light settings): 7 s on 16 vCPUs (AMD EPYC).", "r²SCAN+rVV10 relaxation, 3 runs (10 atoms): from 13 s (48 k-points, 6 steps) to 27 s (240 k-points, 4 steps) on 16 vCPUs (Intel Xeon), summing to 60 s.", "r²SCAN+rVV10 single point with band energies (10 atoms, 144 k-points, bands at 116 k-points): 73 s on 16 vCPUs (Intel Xeon).", "r²SCAN+rVV10 single point with density of states (10 atoms, 48 k-points, 384-point k-mesh for the density of states): 8 s on 16 vCPUs (AMD EPYC).", "r²SCAN+rVV10+SOC single point with density of states (10 atoms, 48 k-points, 384-point k-mesh for the density of states): 23 s on 16 vCPUs (AMD EPYC).", "Together these used 49 vCPU-minutes."]}}